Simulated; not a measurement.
{"formula": "ThO2", "space_group": "Fm-3m", "property": "relaxed structure and ground state", "method": {"name": "vdW-DF-cx", "program": "VASP 6.6.1", "in_general": "The crystal is relaxed with density functional theory in VASP, a plane-wave PAW code, using vdW-DF-cx, a nonlocal van der Waals functional, with spin. DFT starts from a learned potential's guess (PET-MAD or PET-OMat) where that lies near the starting structure, and from the starting structure too where the guess goes far. A few collinear magnetic orders are tried wherever a moment survives, and the relaxation keeps the starting symmetry unless such an order lowers it. All this is at 0 K, for perfectly ordered crystals, without zero-point energy, spin–orbit coupling or a Hubbard U. VASP gives the energies, forces and stresses, and our own optimiser moves the atoms and the cell, with the stress corrected for the finite cutoff."}, "notes": ["Thorium has no stable isotope, so this crystal is radioactive."], "values": {"volume_Å3_per_atom": 14.45, "density_g_per_cm3": 10.11, "formation_energy_eV_per_atom": -4.013, "band_gap_eV": 4.44, "least_direct_gap_eV": 4.51, "magnetic_order": "none"}, "structure": {"cell": {"a": 5.577}, "sites": [["Th", "4a", 0, 0, 0], ["O", "8c", 0.25, 0.25, 0.25]], "relaxed_in": "vdW-DF-cx", "starting_structure": "a measured one from the Crystallography Open Database", "before_relaxation": {"space_group": "Fm-3m", "cell": {"a": 5.592}, "sites": [["Th", "4a", 0, 0, 0], ["O", "8c", 0.25, 0.25, 0.25]]}}, "measured": ["Measured at an unlisted temperature: a = 5.592 Å (Hund and Dürrwächter, Zeitschrift für anorganische und allgemeine Chemie 265, 67, 1951; COD 1541590). The relaxed volume is 0.8% smaller."], "notes_on_the_results": {"notes": ["Relaxed ThO₂: space group Fm-3m, 3 atoms in the primitive cell, 14.45 Å³ per atom, 10.11 g/cm³", "Neighbours: Th has 8 O at 2.41 Å [ThO₈ cube]. O has 4 Th at 2.41 Å. The shortest Th–Th distance is 3.94 Å.", "Formation energy: −4.013 eV per atom, from fcc Th (space group Fm-3m) and O₂ molecules.", "Magnetism: no moments survive from a start with parallel spins.", "Band gap (vdW-DF-cx): 4.44 eV, indirect, from a point near k = (0.53, 0.53, 0) to a point near k = (0.66, 0.66, 0). At their nearest, the two edges' k-points lie 0.21 Å⁻¹ apart. The least direct gap is 4.51 eV, at a point near k = (0.6, 0.6, 0). Here k is in the reciprocal axes of the conventional cell."]}, "run_times": {"this_calculation": ["VASP, vdW-DF-cx single point, 2 runs (3 atoms): 15 s (5×5×5 k-mesh, spin-polarised, light settings) and 19 s (432 k-points) on 16 vCPUs.", "The learned potential PET-OMat, finite-difference Hessian to precondition DFT's relaxation (3 atoms): 7 s on 4 vCPUs (Intel Xeon).", "VASP, vdW-DF-cx relaxation (3 atoms, 5×5×5 k-mesh, 3 steps): 33 s on 16 vCPUs (AMD EPYC).", "VASP, vdW-DF-cx single point with band energies (3 atoms, 6×6×6 k-mesh, bands at 125 k-points): 30 s on 16 vCPUs (Intel Xeon).", "Together these used 26 vCPU-minutes."]}}